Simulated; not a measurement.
{"formula": "CsSc(SO4)2", "space_group": "P-3m1", "property": "relaxed structure and formation energy", "method": {"name": "r²SCAN", "program": "dft", "known_error": "On oxides and halides in our tests, it missed measured formation enthalpies by 0.07 eV per atom and volumes by 1% on average. Its competing phases and elements may have used any of our builds. Put on one zero, their energies agreed within 0.13 meV per atom in nine of ten, but about one magnetic run in fifty ended in another state."}, "notes": ["The hull is built from a list of measured and predicted phases of these elements, in the same method. Most of those were relaxed by a learned potential and then loosely by DFT, which in a few left the potential's cell as it was.", "In our tests the cohesive energies of 22 transition metals missed by 0.4 eV per atom on average, and a compound carries its elements' errors in proportion.", "A label such as O1 counts that element's sites, in the structure's order.", "The gap in r²SCAN is typically 20 to 30% too narrow, by our tests."], "values": {"formation_energy_eV_per_atom": -2.217, "energy_above_hull_meV_per_atom": 8, "cohesive_energy_eV_per_atom": 5.0, "band_gap_eV": 4.78, "gap_is_direct": true, "least_direct_gap_eV": 4.78, "density_g_per_cm3": 2.99, "volume_Å3_per_atom": 17.13, "magnetic_order": "none", "dimensions_of_bonding": 3, "is_polar": false, "nearest_neighbours_Å": {"S–O": 1.45, "Sc–O": 2.07, "Cs–O": 3.23}, "neighbours": {"Cs": "12 O (6 at 3.23 and 6 at 3.44 Å)", "Sc": "6 O at 2.07 Å [ScO₆ octahedron]", "S": "4 O (1 at 1.45 and 3 at 1.48 Å)", "O1": "1 S at 1.45 Å and 3 Cs at 3.23 Å", "O2": "1 S at 1.48 Å, 1 Sc at 2.07 Å (S–O–Sc 164°) and 1 Cs at 3.44 Å"}, "lowest_mixture_of_other_formulas": [{"formula": "Sc2(SO4)3", "space_group": "R-3c", "share_of_atoms": 0.708, "formation_energy_eV_per_atom": -2.247, "structure_is_from": "the Materials Project"}, {"formula": "Cs2SO4", "space_group": "Pnma", "share_of_atoms": 0.292, "formation_energy_eV_per_atom": -2.043, "structure_is_from": "the Materials Project"}], "energy_above_that_mixture_meV_per_atom": -29}, "measured": ["Measured on CsSc(SO4)2 (trigonal, anhydrous alum type, P321): density 3.065 g/cm³ (293 K, pycnometry).", "Measured on CsSc(SO4)2 (trigonal, anhydrous alum type, P321): formation enthalpy -619.4 kcal/mol (298 K, solution calorimetry)."], "structure": {"cell": {"a": 5.288, "c": 8.489}, "sites": [["Cs", "1a", 0, 0, 0], ["Sc", "1b", 0, 0, 0.5], ["S", "2d", "1/3", "2/3", 0.2934], ["O", "2d", "1/3", "2/3", 0.1228], ["O", "6i", 0.1816, 0.8184, 0.3542]], "relaxed_in": "r²SCAN", "before_relaxation": {"source": "a calculated one from the Materials Project", "space_group": "P321", "cell": {"a": 5.247, "c": 8.872}, "sites": [["Cs", "1a", 0, 0, 0], ["Sc", "1b", 0, 0, 0.5], ["S", "2d", "1/3", "2/3", 0.2975], ["O", "2d", "1/3", "2/3", 0.1332], ["O", "6g", 0.1377, 0.7753, 0.3558]]}}, "notes_on_the_results": {"notes": ["DFT reaches this structure both by itself and after a learned potential has taken the relaxation's first steps. No distortion of lower symmetry was looked for, except any that an order of spins or orbitals brings, so the crystal may be unstable against one.", "The crystal's relaxation began in space group P321 with 12 atoms in the primitive cell, and ended within 0.03 Å of the higher symmetry of space group P-3m1.", "Through its 6 O, Sc shares corners with 6 S. Through its 4 O, S shares corners with 3 Sc. That count leaves out Cs.", "The formation energy is relative to bcc Cs, hcp Sc (ferromagnetic in r²SCAN, unlike the real metal; the moments lower that metal by about 40 meV per Sc atom), orthorhombic S₈ and O₂ molecules.", "The crystal lies 8 meV per atom above another structure of this formula, one from OQMD in space group P-3. That structure has a formation energy of −2.225 eV per atom and 16.4 Å³ per atom, and is listed with 12 atoms in its primitive cell. On its own mesh of k-points, that structure's gap is 5.2 eV in r²SCAN.", "No moments survive from a start with parallel spins.", "The band gap is direct, at Γ. The valence bands are as high at A, to within 0.01 eV."]}, "run_times": {"relaxation_and_ground_state": ["The learned potential PET-MAD, first guess at the structure, which DFT may not use (12 atoms): 12 s on 4 vCPUs (AMD EPYC).", "r²SCAN single point, 2 runs (12 atoms, 75 k-points, spin-polarised): 13 to 16 s each on 4 vCPUs (Intel Xeon 6975P-C).", "r²SCAN relaxation, 3 runs (12 atoms): from 7 s (36 k-points, 6 steps) to 11 s (240 k-points, 2 steps) on 4 vCPUs (AMD EPYC 9R45), summing to 28 s.", "r²SCAN single point with band energies, 2 runs (12 atoms, 75 k-points): 7 s (bands at 20 k-points) and 14 s (bands at 38 k-points) on 4 vCPUs (Intel Xeon 6975P-C).", "Together these used 6.0 vCPU-minutes."]}}